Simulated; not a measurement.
{"property": "core-level binding energies and their shifts (XPS)", "surface": "Si(100)-(2×1), with one Cl on each dimer atom", "species": "CH2 (methylene), adsorbed whole. Its C is bonded to 1 Cl and 1 Si of the surface.", "structure_from": "r²SCAN+rVV10 in our DFT code relaxed it, after a search with a learned potential. It's the lowest structure found in which the adsorbate stays whole, but the search also met a lower product of a reaction. In that functional it lies at -1.66 eV from the clean slab and the free adsorbate.", "series": ["Core levels after adsorption of CHx on Si(100)-(2×1), with one Cl on each dimer atom, changing the number of H", "Core levels after adsorption of CH2 on Si(100), changing how the surface is ended"], "slab": "The slab was cut from the bulk crystal, with 7 atomic layers and an H-capped back. The lowest 2 layers and their H are held. Here its cell has 56 Si, 18 H, 8 Cl and C in all, on 1.18 nm², which makes 0.85 of the added species per nm².", "definition": "A binding energy is the energy that takes one electron out of that atom's core shell, with the other electrons relaxed and the nuclei held, as in the main line of an X-ray photoelectron spectrum (XPS). It counts from the clean face's vacuum level, with the substrate's own lines held where they are on the clean face, as spectra are aligned in practice. A measured spectrum counts from the sample's Fermi level, and so lies several eV lower, so it's the distances between the lines here, the substrate's included, that compare with one. A shift is this line less the other, so that a positive one is a higher binding energy. Its initial-state part is the change in the depth of the shell's Kohn–Sham level without a hole, and its final-state part is the rest, which is negative where the hole is better screened. Satellites, multiplets and vibrations are left out.", "method": "Plane-wave PAW DFT in VASP 6.6.1, in r²SCAN, HSE06 and PBEsol, all on that one structure, with a cutoff of 450 eV, real-space projectors, Gaussian smearing of 0.05 eV, a shifted 2×2 mesh, and the Coulomb kernel cut off across the vacuum. The PAW files are Si_GW, H, Cl_GW and C. Each energy is the difference of two self-consistent total energies, with and without the hole (ΔSCF). The hole is spherical and has no spin, and the rest of the core is frozen. The runs have no spin. The electron leaves the slab. Our own classical correction turns the thin slab, with a hole in every cell, into a thick solid with one hole. It treats the hole as a charge in a layered dielectric (after Komsa and Pasquarello, Phys. Rev. Lett. 110, 095505, 2013), whose permittivity is the slab's own answer to a field in r²SCAN. With a hole the bands' fillings are held, with few or no empty bands, so VASP's warnings of too few bands and of their order are expected. The energy is minimised until a step gains under 3 meV, or for at most 16 steps (twice, if those still gain over 30), in PBEsol from the ground state's orbitals, and then in each other functional from the last one's. That aims at the state which grows out of the ground state, though where the hole pulls an empty level down, electrons can drift into it. HSE06 took one point of that mesh, plus r²SCAN's change from there to the whole mesh. Charges are Bader's, from critic2, and count the hole's own. They're only a rough guide to a shift, since a hole makes its atom's basin swell, and the border between two atoms of one element moves easily. So a species' gain of Bader electrons overstates what the hole draws from the slab, most of all where its atom is bonded to the surface. A bond here is a distance within about 0.4 Å of the sum of two covalent radii.", "scale": "The calculation gives only differences, so each functional is made to match one measured line of each element, which no shift depends on: C 1s at 290.84 eV in CH4 gas (as given by Wang and Chong, 2025); Si 2p3/2 at 107.1 eV in SiH4 gas (our estimate from the 107.3 eV that Ozaki et al., 2016 give for Si 2p, which we take for the doublet's centre); Cl 2p3/2 at 207.39 eV in HCl gas (as given by Beach, 1985).", "known_errors": "Our lab check was on bare and ended faces of Si, Ge, diamond and SiC, small organic molecules on Si and Ge, and bare III–V faces. r²SCAN missed 31 measured shifts between two lines of one element in one sample by 0.12 eV on average, or 25% of their mean size (HSE06 by 0.12 eV and PBEsol by 0.14 eV), and by 0.6 at most, and had the right sign in 24 of the 25 of 0.2 eV or more. It missed 6 distances between lines of unlike elements by 0.17 eV on average, or 0.06% (HSE06 by 0.16 eV and PBEsol by 0.24 eV), and by 0.3 at most. In a change of those from one species or surface to another it missed by 0.23 eV, or 25% of the changes' mean size. That met our own marks. On the molecules by which we chose the PAW files, r²SCAN's shifts differed on average from those of all-electron PySCF, whose whole core relaxes, by 0.05 eV for C (1%; 10 molecules; 0.03 eV in the final-state part alone), 0.18 eV for Si (7%; 6 molecules; 0.11 eV in the final-state part alone) and 0.09 eV for Cl (3%; 7 molecules; 0.03 eV in the final-state part alone). In tests on a few insulators and semiconductors, a line moved by 0.03 eV on average and 0.16 at most with the holes twice as far apart, at the same coverage (21 holes, in PBEsol); by 0.03 eV on average and 0.10 at most with a thicker slab (9 holes, in PBEsol); by 0.01 eV on average and 0.08 at most with a finer k-mesh (15 holes, in PBEsol); by 0.03 eV on average and 0.13 at most with a cutoff of 600 eV and exact projectors (9 holes, in r²SCAN). No shift of a surface species from a free molecule was checked against measurements, and such a one also has the error of the face's vacuum level. The lines are for this coverage, and include the field of the species in the other cells. In three PBEsol tests outside metals, a quarter of the coverage moved a line by 0.14 to 0.37 eV, or 14 to 27% of the species' change to the vacuum level. A line also depends on its structure: bonds 0.02 Å shorter moved one molecule's Hf 4f by 0.22 eV.", "substrate": {"about": "Its own lines are of a hole on one atom near the clean slab's middle, which is only 6 Å under its outermost atoms, moved by their initial-state shifts to the mean of that element's atoms there.", "binding_energy_eV": {"Si 2p3/2": {"r²SCAN": 104.93, "HSE06": 105.07, "PBEsol": 105.01}}, "standard_deviation_of_those_atoms'_levels_in_r²SCAN_eV": {"Si": 0.14}, "electronic_permittivity_in_the_slab's_middle_in_r²SCAN": 11.5, "change_of_the_vacuum_level_from_the_clean_face's_in_r²SCAN_eV": -0.47}, "lines": [{"line": "C 1s", "atom": "C1", "which_is": "C in CH2, bonded to 2 H, and to Cl and Si of the surface", "atoms_like_it_with_itself": 1, "bond_lengths_ang": {"H": [1.09, 1.09], "surface Cl": [1.85], "surface Si": [1.94]}, "height_over_the_clean_face's_outermost_heavy_atom_ang": 0.0, "doubt": "Its energy was slow to settle, probably as electrons drifted into a level that the hole pulls down. So every functional's value may include some or all of that transfer, and a measured line may be split, or lie higher. ", "binding_energy_eV": {"r²SCAN": 291.0, "HSE06": 291.18, "PBEsol": 290.95}, "shifts": [{"from": "free CH4's C bonded to 4 H", "eV": {"r²SCAN": 0.16, "HSE06": 0.34, "PBEsol": 0.11}, "initial-state_part_in_r²SCAN_eV": 3.48, "final-state_part_in_r²SCAN_eV": -3.32}], "in_r²SCAN": {"bader_charge_without_and_with_the_hole_e": [-0.53, -1.08], "species'_gain_of_bader_electrons_with_the_hole": 0.77, "correction_for_the_hole's_images_already_included_eV": 2.63}}, {"line": "Si 2p3/2", "atom": "Si2", "which_is": "surface Si bonded to Cl and 3 Si, and to C of the species", "atoms_like_it_with_itself": 1, "bond_lengths_ang": {"Cl": [2.23], "Si": [2.35, 2.35, 2.5], "species C": [1.94]}, "height_over_the_clean_face's_outermost_heavy_atom_ang": -1.8, "binding_energy_eV": {"r²SCAN": 105.62, "HSE06": 105.78, "PBEsol": 105.62}, "shifts": [{"from": "the substrate's own line", "eV": {"r²SCAN": 0.7, "HSE06": 0.71, "PBEsol": 0.61}, "initial-state_part_in_r²SCAN_eV": 0.44, "final-state_part_in_r²SCAN_eV": 0.26}], "in_r²SCAN": {"bader_charge_without_and_with_the_hole_e": [1.31, -0.13], "correction_for_the_hole's_images_already_included_eV": 2.44}}, {"line": "Cl 2p3/2", "atom": "Cl3", "which_is": "surface Cl bonded to Si, and to C of the species", "atoms_like_it_with_itself": 1, "bond_lengths_ang": {"Si": [2.33], "species C": [1.85]}, "height_over_the_clean_face's_outermost_heavy_atom_ang": 0.1, "binding_energy_eV": {"r²SCAN": 206.2, "HSE06": 206.26, "PBEsol": 206.12}, "in_r²SCAN": {"bader_charge_without_and_with_the_hole_e": [-0.37, 0.13], "correction_for_the_hole's_images_already_included_eV": 2.62}}], "agreement_of_the_functionals": {"shifts_whose_sign_they_agree_on": 2, "shifts_whose_sign_they_disagree_on": 0, "their_mean_span": "0.17 eV, or 39% of the shifts' mean size"}, "clean_face's_top_atoms'_binding_energies_in_r²SCAN_eV": ["Cl bonded to Si, 0.0 Å deep: 204.56", "Si bonded to Cl and 3 Si, 1.9 Å deep: 105.80", "Si bonded to 4 Si, 3.2 Å deep: 104.85"], "structure": {"about": "In Å, with z along the outward normal. The atoms with lines are numbered, and the rest of the species and the slab's nearest atoms follow.", "cell_ang": [[10.872, 0.0, 0.0], [0.0, 10.872, 0.0], [0.0, 0.0, 22.0]], "atoms": ["C1 0.00 0.00 0.00", "Si2 0.44 -0.44 -1.84", "Cl3 -1.31 1.31 0.03", "H -0.43 -0.84 0.54", "H 0.84 0.43 0.54", "Cl 1.88 -1.88 -0.93", "Si -1.30 1.30 -2.30", "Si -0.63 -2.06 -3.18", "Si 2.06 0.63 -3.18", "Cl -1.91 -3.47 -0.03", "Cl 3.47 1.91 -0.03"]}, "run_times": ["the ground state of a slab in VASP, in PBEsol and then r²SCAN, with its answer to a field (83 atoms): 784 s on 16 vCPUs (AMD EPYC).", "the ground state of a slab in VASP, in PBEsol and then r²SCAN and then HSE06 (83 atoms): 473 s on 16 vCPUs (Intel Xeon).", "a core hole of a slab in VASP, in PBEsol and then r²SCAN, 3 runs (83 atoms): 274 to 482 s each on 16 vCPUs (AMD EPYC, Intel Xeon).", "a core hole of a slab in VASP, in PBEsol and then r²SCAN and then HSE06, 3 runs (83 atoms): 369 to 402 s each on 16 vCPUs (AMD EPYC, Intel Xeon)."]}